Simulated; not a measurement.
{"formula": "Ca4MgSi2N6", "space_group": "Fddd", "property": "point defect", "of": {"defect": "P on Si's site"}, "method": {"name": "HSE06 supercell at one k-point, with the atoms held where r²SCAN left them after a search in PBEsol, and corrected for its size", "program": "VASP 6.6.1, with our DFT code for the band gap and the permittivities, and pydefect 0.10.1 for the correction"}, "notes": ["Charges from +1 to −1 were calculated, in a supercell of 78 atoms whose images lie 9.6 Å apart. There, at one mean-value k-point, away from Γ, VASP relaxed eleven defect structures with PBEsol, and then, with r²SCAN, the best at each charge that the defect held. A relaxation stops, often at its first step in the second functional, once it is predicted to gain under 4 meV more in the first or 8 meV in the second, and that gain is counted. One that runs out of steps may have up to 50 meV left. The size correction (after Kumagai and Oba) uses a static permittivity of 13 to 35 by axis.", "Only the nearest neighbours are listed, so longer bonds may be left out.", "The remaining notes are on the crystal's structure and ground state.", "The gap in r²SCAN is typically 20 to 30% too narrow, by our tests."], "caution": "Some of these results are doubtful; see the notes after them.", "structure": {"origin_choice": 2, "cell": {"a": 7.559, "b": 9.624, "c": 19.273}, "sites": [["Ca", "16g", 0.125, 0.125, 0.2876], ["Ca", "16g", 0.125, 0.125, 0.4729], ["Mg", "8a", 0.125, 0.125, 0.125], ["Si", "16e", 0.4682, 0.125, 0.125], ["N", "16f", 0.125, 0.4852, 0.125], ["N", "32h", 0.0884, 0.371, 0.4481]], "relaxed_in": "r²SCAN", "starting_structure": "a guess, made by putting other elements into another crystal's structure, and relaxing or resizing it with learned potentials"}, "values": {"host_band_gap_eV": 3.65, "stable_charges": null, "transition_levels": [{"charges": "+1/-1", "above_valence_band_eV": null, "below_conduction_band_eV": null}]}, "ground_state": {"method": "r²SCAN", "program": "our DFT code", "energy_above_hull_meV_per_atom": 0, "magnetic_order": "none"}, "notes_on_the_results": {"notes": ["VASP then ran HSE06 on two of the defect's structures and on the perfect cell, with the atoms held. Those are the states that were stable in r²SCAN or might become so, and the hybrid hasn't tested any other charge. The valence-band top is the perfect cell's highest level, moved by r²SCAN's step from its k-point to the true top, and the gap of 3.6 eV is HSE06's by our DFT code.", "As the Fermi level rises through the gap, the defect's charge seems to go from +1 to −1. (+1/−1) isn't settled: at a charge of 0, the search for a trapped electron found only one that has at most a quarter of its orbital on any one atom, and whose depth this method can't give. Whatever that state's energy, the charges +1 and −1 cross 3.03 eV above the valence-band top and 0.62 eV below the conduction-band bottom, so the donor level is at least that deep. The charge of −1 may not be stable at all, since the state at a charge of 0 may lie lower.", "Counting from the valence-band top, the study from r²SCAN's energies, in the same gap, has (+1/−1) unsettled at 2.97 eV.", "At a charge of +1, it has 4 N at 1.63 to 1.69 Å, where Si had 4 N at 1.72 to 1.79 Å. At a charge of −1, it has 3 N at 1.64 to 1.69 Å, where Si had 4 N at 1.72 to 1.79 Å (of which 1 N is now 3.35 Å away), and lies 0.9 Å off the site, and one N atom has moved 0.7 Å away from the defect's site.", "HSE06 often makes so wide a gap too narrow, by a few tenths of an eV or, in the widest, by over 2 eV, so levels may lie further from one edge or both than is given, and one just inside the true gap may be missed."], "on_the_method": {"known_error": "Twenty donors' levels were 0.13 eV from measured ones on average, but the eight deeper than 0.1 eV were 0.3 off and the worst 1.2."}}, "run_times": {"this_property": ["Our DFT code, r²SCAN single point (26 atoms, 32 k-points): 11 s on 4 vCPUs (AMD EPYC).", "Our DFT code, HSE06 single point with band energies (26 atoms, 3×3×3 k-mesh, bands at 4 k-points): 97 s on 16 vCPUs (AMD EPYC).", "Our DFT code, r²SCAN single point with band energies (26 atoms, 63 k-points, bands at 4 k-points): 18 s on 4 vCPUs (AMD EPYC).", "Our DFT code, r²SCAN DFPT Γ-point phonons, permittivity and Born charges with their ground state (26 atoms, 32 k-points, further k-points of its own for the field's response): 43 s on 16 vCPUs (AMD EPYC).", "pydefect, finite-size charge corrections, 20 runs: 2 to 6 s each on 4 vCPUs (AMD EPYC), summing to 65 s.", "Its runs, timed or not, include those on the perfect crystal, and the semilocal search for the defect's structures."]}}